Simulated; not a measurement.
{"formula": "SrMn7O12", "space_group": "Im-3", "property": "vacancy", "of": {"defect": "O vacancy", "charge": 0}, "method": {"name": "r²SCAN+U (U = 1.7 eV on Mn) supercell, relaxed in a fixed cell", "program": "dft", "known_error": ""}, "notes": ["It is in a ferromagnetic supercell of 80 atoms that repeats every 10.5 Å.", "The crystal is a metal, so the vacancy's electrons weren't started on chosen atoms, where a U might hold them.", "With a U, the energy of elemental O has a shift that is fitted to measured formation enthalpies.", "In the compound the chemical potential of O is at most its element's, and wherever it is lower, the vacancy costs less by as much.", "The remaining notes are on the crystal's structure and ground state.", "r²SCAN+U can choose the wrong magnetic order, or give one to a crystal that really has none."], "caution": "The crystal's structure or ground state is in some doubt; see the notes after the results.", "values": {"formation_energy_with_its_atom_put_in_its_element_eV": 3.23, "the_same_with_no_atom_moved_eV": 3.89, "element_as": "O₂'s fitted energy", "change_of_net_moment_muB": 2.0}, "structure": {"cell": {"a": 7.426}, "sites": [["Sr", "2a", 0, 0, 0], ["Mn", "6b", 0, 0.5, 0.5], ["Mn", "8c", 0.25, 0.25, 0.25], ["O", "24g", 0, 0.1799, 0.3116]], "relaxed_in": "r²SCAN+U (U = 1.7 eV on Mn)", "starting_structure": "a calculated one from the Materials Project"}, "ground_state": {"method": "r²SCAN+U", "program": "dft", "energy_above_hull_meV_per_atom": 0, "magnetic_order": "ferromagnetic", "kind_of_order_is_decided_in_this_method": false}, "notes_on_the_results": {"notes": ["Relaxing moves the nearest atoms: 3 Mn by 0.10 Å outwards.", "A learned potential (PET-OMat) gave DFT its first guess, and found no other low minimum by pushing the atoms around this vacancy.", "The remaining notes are on the crystal's structure and ground state.", "The Mn ions lie on a symmetry axis and, by a rough count from the net moment, may have their d level partly filled, and no run started from a Jahn–Teller distortion that alternates from ion to ion. So r²SCAN+U could have missed a gap that needs such a distortion, or an order of the orbitals or charges.", "The ground state's Fermi level lies about 1.0 eV above a gap of about 0.4 eV, with 3 electrons between them for every 20 atoms.", "The crystal comes out as a metal with its U, which suits insulators: a U favours moments, and an order of charges or orbitals that would open a gap can be missed."]}, "run_times": {"this_property": ["The learned potential PET-OMat, relaxations of a supercell with a vacancy (79 atoms, 1 defect position): 54 s on 16 vCPUs (AMD EPYC).", "r²SCAN+U relaxation in a fixed cell, 2 runs (3×3×3 k-mesh, spin-polarised, 5 steps): 2.5 min (80 atoms) and 3.2 min (79 atoms) on 16 vCPUs (AMD EPYC).", "r²SCAN+U single point, 3 runs (spin-polarised): from 20 s (20 atoms, 864 k-points) to 11 min (79 atoms, 6×6×6 k-mesh) on 16 vCPUs (AMD EPYC), summing to 13 min.", "r²SCAN+U single point (20 atoms, 108 k-points, spin-polarised): 17 s on 4 vCPUs (AMD EPYC).", "Together these used 5.3 vCPU-hours.", "Its runs, timed or not, include those on the perfect crystal, but not any shared ones behind its element's energy."]}}